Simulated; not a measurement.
{"formula": "Dy6Co2Al", "space_group": "Immm", "property": "magnetic moments under pressure", "method": {"name": "r²SCAN, from cells of slightly less and more volume with the shape and atoms relaxed, at 0 K", "program": "our DFT code", "known_error": "In our tests of r²SCAN on three strongly magnetic metals, the net moment's fall with pressure was within 12% of the measured one in two of them, but three times too small in YFe₂, and in 29 crystals whose d ln m/d ln V was 1 or more, another meta-GGA found no magnetic order in half, and typically differed by a factor of two in the rest; none of those tests used our PAW files with 4f in the core."}, "notes": ["The remaining notes are on the crystal's structure and ground state.", "Dy is calculated as trivalent, with its 4f electrons held in the core, so their moment and levels are left out. Its PAW file is pslibrary's, regenerated with an added f projector that was set by agreement with VASP.", "r²SCAN puts the magnetic metals Cr, Fe and Co too low in energy beside many of their compounds, so one that has been made can seem unstable, most of all where that element is among its competing phases.", "r²SCAN can give a metal moments that are too large, or that the real one lacks, and can choose the wrong order."], "values": {"log_moment_slope_with_log_volume": 7.4, "hydrostatic_bulk_modulus_GPa": 54.9}, "structure": {"cell": {"a": 9.211, "b": 9.574, "c": 9.865}, "sites": [["Dy", "8l", 0, 0.3021, 0.238], ["Dy", "8m", 0.1875, 0, 0.1743], ["Dy", "8n", 0.2827, 0.3189, 0], ["Co", "4g", 0, 0.1706, 0], ["Co", "4i", 0, 0, 0.3876], ["Al", "2b", 0, 0.5, 0.5], ["Al", "2d", 0.5, 0, 0.5]], "relaxed_in": "r²SCAN", "starting_structure": "a calculated one from the Open Quantum Materials Database"}, "ground_state": {"method": "r²SCAN", "program": "our DFT code", "energy_above_hull_meV_per_atom": 6, "magnetic_order_without_4f_moments": "antiferromagnetic"}, "notes_on_the_results": {"notes": ["With 2% less and more volume (steps of 0.02 in ln V), and the shape and atoms relaxed, in the same magnetic order, the pressure changes by +1.14 and −1.06 GPa, which is a bulk modulus of 54.9 GPa. Each 1% of volume changes a by 0.27%, b by 0.39% and c by 0.34%.", "The integral of the spin density's size, which is 0.37 μB per atom, changes by −15.74% when squeezed and by +13.86% when stretched, so d ln m/d ln V is 7.40."]}, "run_times": {"this_property": ["Our DFT code, r²SCAN relaxation in a fixed cell, 8 runs (36 atoms, 120 k-points, spin-polarised): from 2.2 min (3 steps) to 9.7 min (4 steps) on 16 vCPUs, summing to 42 min."]}}